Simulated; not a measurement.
{"formula": "U3Co3Sb4", "space_group": "I-43d", "property": "phonon-limited electrical resistivity", "method": {"name": "An attempt at harmonic phonons and their coupling to each spin's electrons by linear response in PBEsol, without spin–orbit coupling, and then at the Boltzmann equation with the spins held as they came out, whose result our own script scales to the converged plasma energies", "program": "dft"}, "notes": ["Magnons and disorder of the spins are left out. They add to the resistivity and mix the two spins' currents, the more so the nearer the ordering temperature is, which isn't calculated here. PBEsol treats the f electrons of U as ordinary band electrons, which is wrong where they are nearly localised. Spin–orbit coupling, which mixes the spins, is left out too, and may matter with U.", "These numbers are for spins that are held in order, which can itself make directions differ. If the real crystal orders only below 300 K, or not at all, then at 300 K its current isn't polarised, and any disordered moments may scatter more than the phonons do.", "It's in PBEsol since we don't run r²SCAN's linear response on magnets.", "The remaining notes are on the crystal's structure and ground state.", "A partly filled 5f shell has several states in r²SCAN, and a calculation can end in one that is up to 0.1 eV per atom above the lowest, with another gap and another ranking of the magnetic orders. In our tests, r²SCAN's volumes for metals with moments on uranium ran from 4% too small to 7% too large.", "DFT can miss strong correlation in the 5f bands of uranium, so the real states at the Fermi level may be quite different.", "r²SCAN can give a metal moments that are too large, or that the real one lacks, and can choose the wrong order."], "caution": "Some of these results are doubtful; see the notes after them.", "values": {"resistivity_300K_microohm_cm": null}, "structure": {"cell": {"a": 9.381}, "sites": [["U", "12a", 0.375, 0, 0.25], ["Co", "12b", 0.875, 0, 0.25], ["Sb", "16c", 0.0807, 0.0807, 0.0807]], "relaxed_in": "r²SCAN", "starting_structure": "a calculated one from the Materials Project"}, "ground_state": {"method": "r²SCAN", "program": "dft", "energy_above_hull_meV_per_atom": 0, "magnetic_order": "ferrimagnetic"}, "notes_on_the_results": {"notes": ["No value is given. PBEsol loses or turns 44% of its moments, so the response would be of another state than the ground state's. Either state may be the real one.", "It is a semimetal or a poor metal, with a plasma energy of 0.81 eV and 1.08 states per eV per atom in PBEsol for both spins together, whose few or slow carriers depend too much on the functional and the mesh. The run's numbers follow all the same. They may be far off.", "The DFT code relaxed the crystal again in PBEsol, starting from the ground state's magnetic order, where its volume is 7.0% smaller. The moments within its atoms' spheres are 48% below the ground state's, and its net moment is 3.00 μB per formula unit, against the ground state's 3.00. Linear response gave its harmonic phonons and their coupling to each spin's electrons, on a mesh that stands for a supercell 16 Å wide.", "With the spins held as they came out, the Boltzmann equation gives a perfect crystal 470 μΩ cm from phonons at 300 K. The mean free path, weighted by the current, comes out at 19.4 nm, far over the 1.08 that λ_tr and the carriers' speeds give, so it isn't among the values. A few carriers with next to nowhere to scatter to probably swamp its mean, and may make the resistivity too low. The main carriers' path is so short that a real crystal's resistivity would begin to saturate.", "Carriers, in PBEsol: those of the majority spin have a plasma energy of 0.81 eV and 1.08 states per eV per atom, with λ = 0.21 and λ_tr = 0.26. Those of the minority have next to no states at the Fermi level. λ_tr counts each collision by how much it turns the current.", "By Ziman's formula, each spin's conductivity goes as its plasma energy squared over λ_tr. If only phonons scatter, and no collision flips a spin, the current's spin polarisation is then +100%.", "By Drude's formula, the resistivity is scaled from the plasma energies on the Fermi surface's mesh to the converged ones. On half as many points along each axis of that mesh, it differs by 4%. For a spin that carries much of the current, the density of states on the mesh for the Fermi surface is 10% below the converged one, so λ is probably about as much too low. The phonons' own mesh wasn't refined.", "The remaining notes are on the crystal's structure and ground state.", "The ground state's moments on uranium are the spins alone, without the orbital moments that spin–orbit coupling brings. The real moments on uranium, and their order, may be quite different, and in many such metals they vanish.", "Spin–orbit coupling takes the ground state's density of states at the Fermi level from 0.37 to 0.53 per eV per atom. So large a change may come from a sharp peak, and is then unreliable."], "on_the_method": {"known_error": "It leaves out magnons and disorder of the spins, and in our tests it gave 0.24 to 0.79 times the measured resistivities of seven magnets that are ordered at 300 K, and Fe's current a polarisation of 21%, against 77% measured in a film (arXiv:2412.20531), but no crystal in those tests has f electrons among its bands. Those runs had passed the checks that this one failed."}}, "run_times": {"this_property": ["PBEsol single point (20 atoms, 3×3×3 k-mesh, spin-polarised): 14 s on 4 vCPUs (AMD EPYC).", "PBEsol single point (20 atoms, 7×7×7 k-mesh, spin-polarised): 23 s on 16 vCPUs (AMD EPYC).", "PBEsol relaxation (20 atoms, 5×5×5 k-mesh, spin-polarised, 6 steps): 2.8 min on 16 vCPUs (AMD EPYC).", "PBEsol DFPT electron–phonon coupling with its ground state and Boltzmann resistivity (20 atoms, 4×4×4 k-mesh, 2×2×2 q-mesh, 12×12×12 fine k- and q-mesh, spin-polarised): 4.3 h on 60 vCPUs (Intel Xeon).", "Together these used 262 vCPU-hours."]}}